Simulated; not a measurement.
{"formula": "MgZnTe2", "space_group": "P-4m2", "property": "point defect", "of": {"defect": "Li on Zn's site"}, "method": {"name": "DD-RSH-CAM supercell at one k-point, with the atoms held where r²SCAN+rVV10 left them after a search in PBEsol, and corrected for its size", "program": "VASP 6.6.1, with our DFT code for the band gap and the permittivities, and pydefect 0.10.1 for the correction", "known_error": "Four deep acceptors' levels were 0.4 to 1.2 eV deeper than measured."}, "notes": ["Charges from +1 to −1 were calculated, in a supercell of 48 atoms whose images lie 11.7 Å apart. There, at one mean-value k-point, away from Γ, VASP relaxed nine defect structures with PBEsol, and then, with r²SCAN+rVV10, the best at each charge that the defect held. A relaxation stops, often at its first step in the second functional, once it is predicted to gain under 4 meV more in the first or 8 meV in the second, and that gain is counted. One that runs out of steps may have up to 50 meV left. The size correction (after Kumagai and Oba) uses a static permittivity of 8.6 to 8.8 by axis.", "Only the nearest neighbours are listed, so longer bonds may be left out.", "The remaining notes are on the crystal's structure and ground state.", "The gap in r²SCAN+rVV10 is typically 20 to 30% too narrow, by our tests.", "With spin–orbit coupling a gap in r²SCAN+rVV10 is usually too narrow, so it needn't be nearer the real one than the gap without."], "caution": "The crystal's structure or ground state is in some doubt; see the notes after the results.", "values": {"host_band_gap_eV": 3.12, "stable_charges": [0, -1], "further_charges_may_be_stable": true, "transition_levels": [{"charges": "0/-1", "above_valence_band_eV": 0.21, "below_conduction_band_eV": 2.92}]}, "structure": {"cell": {"a": 4.409, "c": 6.319}, "sites": [["Mg", "1a", 0, 0, 0], ["Zn", "1c", 0.5, 0.5, 0.5], ["Te", "2g", 0, 0.5, 0.2651]], "relaxed_in": "r²SCAN+rVV10", "starting_structure": "a calculated one, made by putting other elements into a structure from the Materials Project or the Crystallography Open Database and relaxing it with the learned potential PET-OMat"}, "ground_state": {"method": "r²SCAN+rVV10", "program": "our DFT code", "energy_above_hull_meV_per_atom": 21, "magnetic_order": "none"}, "notes_on_the_results": {"notes": ["VASP then ran DD-RSH-CAM on three of the defect's structures and on the perfect cell, with the atoms held. Those are the states that were stable in r²SCAN or might become so, and the hybrid hasn't tested any other charge. The valence-band top is the perfect cell's highest level, moved by r²SCAN's step from its k-point to the true top, and the gap of 3.1 eV is DD-RSH-CAM's by our DFT code. These values leave out spin–orbit coupling, which narrows the ground state's gap by 0.26 eV. DD-RSH-CAM's share of exact exchange falls from 100% at short range to 16% at long range, which is the inverse of the crystal's electronic permittivity, and is half way between at 0.4 Å.", "As the Fermi level rises through the gap, the defect's charge goes from 0 to −1. (0/−1) lies 0.21 eV above the valence-band top and 2.92 eV below the conduction-band bottom. No positive state was found to be stable in the gap (but no starting structure put a second hole into the first one's distortion).", "Counting from the valence-band top, the study from r²SCAN+rVV10's energies, in HSE06's gap of 2.5 eV, has (0/−1) at 0.26 eV. That puts (0/−1) 2.29 eV below HSE06's conduction-band bottom. That study's energy at a charge of 0 isn't plain r²SCAN's, whose self-interaction tends to spread a carrier. The trapped hole's energy is taken from its orbital, as calculated in the same structure without that carrier.", "At a charge of −1, it has 4 Te at 2.70 to 2.72 Å, where Zn had 4 Te at 2.66 Å. At a charge of 0, with one unpaired electron and 55% of the atoms' spin on three Te, it has 4 Te at 2.68 to 2.79 Å, where Zn had 4 Te at 2.66 Å.", "These further numbers aren't settled. Another state at a charge of 0 isn't counted, since a carrier has a wide orbital, which in so small a cell gains too much by exchange with itself. If it is counted, then by DD-RSH-CAM's own states, at 0 and −1, (0/−1) lies 0.33 eV above the valence-band top. The energy of so spread a hole depends on the cell. At its one k-point, the perfect crystal's highest filled level lies 0.27 eV below the valence-band top, and the hole gains up to 0.25 eV by exchange with itself.", "The remaining notes are on the crystal's structure and ground state.", "Another structure of this formula, one from Alexandria in space group I-42d, lies 6 meV per atom below the crystal."]}, "run_times": {"this_property": ["Our DFT code, r²SCAN DFPT permittivity and Born charges with their ground state (4 atoms, 108 k-points, 500-point k-mesh for the density and further k-points of its own for the field's response): 49 s on 4 vCPUs (Intel Xeon 6975P-C).", "Our DFT code, RPA@r²SCAN dielectric matrix at one q-point with its ground state (4 atoms, 4 k-points, 1,103 empty bands, 150 eV screening cutoff): 10 s on 16 vCPUs (Intel Xeon).", "Our DFT code, DD-RSH-CAM single point (4 atoms, 72 k-points): 20 s on 16 vCPUs (Intel Xeon).", "Our DFT code, DD-RSH-CAM's screened stand-in single point with band energies (4 atoms, 72 k-points, bands at 2 k-points): 22 s on 16 vCPUs (AMD EPYC).", "Our DFT code, r²SCAN single point, 2 runs (4 atoms): 5 s (72 k-points) and 7 s (294 k-points) on 4 vCPUs (AMD EPYC).", "Our DFT code, r²SCAN single point with band energies, 2 runs (4 atoms, 72 k-points): 5 s (bands at 10 k-points) and 9 s (bands at 63 k-points) on 4 vCPUs (AMD EPYC).", "Our DFT code, HSE06 single point with band energies (4 atoms, 72 k-points, bands at 2 k-points): 29 s on 16 vCPUs (AMD EPYC).", "Our DFT code, r²SCAN single point with band energies (4 atoms, 245 k-points, bands at 4 k-points): 4 s on 4 vCPUs (Intel Xeon 6975P-C).", "Our DFT code, r²SCAN DFPT Γ-point phonons, permittivity and Born charges with their ground state (4 atoms, 108 k-points, 256-point k-mesh for the density and further k-points of its own for the field's response): 42 s on 4 vCPUs (Intel Xeon 6975P-C).", "pydefect, finite-size charge corrections, 15 runs: 2 to 4 s each on 4 vCPUs, summing to 41 s.", "Its runs, timed or not, include those on the perfect crystal, and the semilocal search for the defect's structures."]}}